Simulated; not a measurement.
{"material": "amorphous Zr₀.₈Mg₀.₂O₁.₅₄N₀.₁₇ on GaN", "family": "amorphous insulators on GaN and silicon carbide", "design": {"channel": "GaN", "host": "Zr", "guest": "Mg", "share": 0.2, "nitrogen": 0.1}, "what": "one cell of amorphous Zr₀.₈Mg₀.₂O₁.₅₄N₀.₁₇", "formula": "Mg8Zr31N6O61", "method": "Quenched from the melt with the learned potential PET-MAD, which also gave the vibrations, and relaxed with its cell in r²SCAN (our DFT code). The gap with vibrations is from one snapshot, so its difference from the gap at rest is noisy. A gap is at Γ. It passes over one filled level for every 20 anions, and up to as many empty ones that are spread over fewer than ten atoms. The optical permittivity is from r²SCAN in VASP.", "check_against_measurements": {"summary": "Barriers for holes were compared with 18 photoemission values from three groups, mostly of simple oxides on GaN. A change of insulator within one group's values was 0.63 eV off, against 1.03 eV for predicting no change, but among the metal oxides alone it was hardly better than predicting no change. Barriers for electrons failed the same check (1.6 eV off, no better than no change), and oxynitrides, the interface's own dipole and the other properties are unchecked.", "properties": {"barrier for holes": {"bar": "missed, with an error in a change of 0.63 eV, where 0.5 was allowed and predicting no change gives 1.03", "least_change_taken_as_resolved": "0.65 eV"}}, "failed": {"barrier for electrons": "an error in a change of 1.63 eV, against a bar of 0.50 and 1.60 for predicting no change"}}, "known_limit": "Against 12 measured cases on GaN and SiC, ten of this method's conduction edges were within about 0.8 eV, as often high as low. MgO's was about 3 eV too low, and that of an oxide of Al and Ti 1.5 eV too high. So a change in the barrier for electrons between insulators was no better than predicting none.", "caveats": ["By our own rule, a cell is partly crystallised if its cations' strongest Bragg peak is over half a perfect crystal's. Glassy ones have 0.15 to 0.4 of it, and some lie between.", "The hybrid's gaps of these glasses can miss those of real films by about 2 eV either way. Silica's is 9.9 eV against a measured 8.9 (Afanas'ev and Stesmans, 2000), and MgO's barriers on GaN are 2.3 eV for holes and 0.1 for electrons, against a measured 1.2 and 2.8 (Supardan and colleagues, 2019)."], "quench_ps": 14.1, "partly_crystallised": false, "density_g_cm3": 4.842, "optical_permittivity_zz": 4.455, "gap_ev": {"r2scan": 3.588, "hse06": 4.496, "dielectric_dependent_pbe0": 5.035, "dielectric_dependent_pbe0_with_vibrations": 5.098}, "cations": {"Mg": {"anions_around": 5.125, "median_bond_angstrom": 2.053}, "Zr": {"anions_around": 6.129, "median_bond_angstrom": 2.13}}, "largest_force_left_ev_angstrom": 0.022, "structure_from_learned_potential": {"lattice_angstrom": [[11.252, 0.0, 0.0], [0.0, 11.252, 0.0], [0.0, 0.0, 11.252]], "sites_fractional": [["Mg", 0.6616, 0.4575, 0.9694], ["O", 0.6375, 0.6781, 0.4827], ["O", 0.3538, 0.6169, 0.0986], ["Zr", 0.7867, 0.9543, 0.6582], ["Zr", 0.2683, 0.5957, 0.267], ["O", 0.6953, 0.4841, 0.5843], ["O", 0.6345, 0.1743, 0.1986], ["Zr", 0.7328, 0.5398, 0.2147], ["O", 0.4702, 0.9059, 0.2013], ["O", 0.8409, 0.7942, 0.9045], ["O", 0.4917, 0.8521, 0.4554], ["O", 0.6223, 0.0066, 0.6194], ["O", 0.1427, 0.6939, 0.6127], ["O", 0.9676, 0.4075, 0.8661], ["Zr", 0.5693, 0.1679, 0.5646], ["Mg", 0.3614, 0.9091, 0.3678], ["Zr", 0.2193, 0.6881, 0.9894], ["O", 0.897, 0.6422, 0.4838], ["Mg", 0.3332, 0.9993, 0.097], ["Zr", 0.1251, 0.8588, 0.2396], ["O", 0.5084, 0.3623, 0.5751], ["Mg", 0.28, 0.3113, 0.1423], ["Zr", 0.5342, 0.3199, 0.2449], ["Zr", 0.8793, 0.2342, 0.8133], ["O", 0.0568, 0.9193, 0.8838], ["O", 0.3791, 0.9002, 0.6644], ["O", 0.091, 0.2415, 0.7823], ["Zr", 0.044, 0.5652, 0.5239], ["N", 0.9829, 0.9572, 0.1446], ["O", 0.2736, 0.5371, 0.8776], ["O", 0.1931, 0.0978, 0.0418], ["O", 0.6823, 0.3857, 0.1318], ["Zr", 0.0508, 0.9735, 0.5251], ["Zr", 0.6606, 0.7336, 0.8754], ["O", 0.2427, 0.0031, 0.2518], ["Zr", 0.2516, 0.1533, 0.38], ["O", 0.8847, 0.4959, 0.2758], ["N", 0.1411, 0.2458, 0.2612], ["O", 0.1298, 0.7093, 0.1392], ["Zr", 0.5228, 0.7963, 0.6179], ["Mg", 0.6122, 0.7973, 0.3519], ["O", 0.915, 0.2447, 0.6342], ["Mg", 0.3632, 0.8788, 0.8395], ["Zr", 0.7874, 0.236, 0.1031], ["Zr", 0.8998, 0.5636, 0.8934], ["Zr", 0.05, 0.1413, 0.1438], ["O", 0.2323, 0.757, 0.8104], ["Zr", 0.0965, 0.2847, 0.6006], ["N", 0.7059, 0.7875, 0.6917], ["O", 0.9345, 0.6253, 0.7165], ["Zr", 0.0443, 0.4074, 0.2653], ["Zr", 0.6061, 0.0053, 0.1294], ["Zr", 0.0485, 0.7699, 0.7635], ["O", 0.6901, 0.2247, 0.4452], ["Zr", 0.6125, 0.3951, 0.7167], ["O", 0.5556, 0.6115, 0.9817], ["O", 0.1214, 0.5584, 0.3666], ["O", 0.255, 0.2296, 0.551], ["O", 0.3814, 0.2324, 0.2806], ["O", 0.4733, 0.0916, 0.026], ["O", 0.6073, 0.6806, 0.2233], ["O", 0.7932, 0.5683, 0.0393], ["O", 0.6182, 0.8495, 0.0198], ["O", 0.7628, 0.2981, 0.9358], ["N", 0.437, 0.6184, 0.6265], ["O", 0.7201, 0.5506, 0.8105], ["O", 0.1421, 0.0356, 0.6838], ["O", 0.1574, 0.459, 0.6598], ["O", 0.619, 0.4539, 0.3354], ["Zr", 0.7756, 0.6375, 0.6098], ["O", 0.3133, 0.0546, 0.8408], ["O", 0.0514, 0.6561, 0.9146], ["Zr", 0.3202, 0.0612, 0.6371], ["O", 0.2806, 0.2978, 0.9408], ["O", 0.8833, 0.1488, 0.275], ["O", 0.2334, 0.9886, 0.478], ["O", 0.5071, 0.7879, 0.8154], ["O", 0.4542, 0.179, 0.7196], ["O", 0.3311, 0.8362, 0.0133], ["O", 0.2773, 0.7667, 0.3104], ["O", 0.9581, 0.8717, 0.6503], ["O", 0.429, 0.102, 0.4815], ["O", 0.0089, 0.3831, 0.4666], ["O", 0.4425, 0.3768, 0.1093], ["Zr", 0.8956, 0.9527, 0.9712], ["Zr", 0.8637, 0.2025, 0.4599], ["O", 0.1818, 0.462, 0.1624], ["O", 0.8413, 0.0486, 0.8026], ["O", 0.0588, 0.1495, 0.4685], ["N", 0.8571, 0.0246, 0.494], ["Zr", 0.4235, 0.2088, 0.8956], ["O", 0.5207, 0.3779, 0.8775], ["Zr", 0.1354, 0.0845, 0.8663], ["Zr", 0.4916, 0.7433, 0.1004], ["Zr", 0.8717, 0.9673, 0.3044], ["Mg", 0.1522, 0.3948, 0.8552], ["N", 0.0142, 0.8716, 0.376], ["O", 0.3906, 0.5162, 0.3641], ["O", 0.7631, 0.0579, 0.0484], ["O", 0.9721, 0.1397, 0.9628], ["Mg", 0.4142, 0.4876, 0.978], ["O", 0.6996, 0.2496, 0.7107], ["O", 0.9524, 0.3074, 0.1296], ["Zr", 0.5261, 0.5258, 0.4838], ["Zr", 0.2779, 0.6059, 0.7034], ["O", 0.7074, 0.9164, 0.2655]]}, "structure_after_r2scan": {"lattice_angstrom": [[11.374, -0.189, -0.254], [-0.189, 10.936, -0.217], [-0.254, -0.217, 11.27]], "sites_fractional": [["Mg", 0.6601, 0.46, 0.9872], ["O", 0.6347, 0.6794, 0.4611], ["O", 0.356, 0.6146, 0.0978], ["Zr", 0.7914, 0.9699, 0.6497], ["Zr", 0.265, 0.5864, 0.2608], ["O", 0.6816, 0.5208, 0.6141], ["O", 0.634, 0.1834, 0.2069], ["Zr", 0.7476, 0.5372, 0.2702], ["O", 0.4837, 0.9024, 0.1989], ["O", 0.8463, 0.775, 0.9159], ["O", 0.4917, 0.8563, 0.4512], ["O", 0.6229, 0.0077, 0.618], ["O", 0.1424, 0.6978, 0.6006], ["O", 0.9566, 0.4261, 0.8765], ["Zr", 0.5672, 0.1716, 0.568], ["Mg", 0.3524, 0.9109, 0.3829], ["Zr", 0.2249, 0.6916, 0.9815], ["O", 0.8694, 0.6002, 0.4257], ["Mg", 0.3425, 0.0018, 0.1077], ["Zr", 0.1239, 0.8488, 0.238], ["O", 0.5149, 0.3638, 0.5828], ["Mg", 0.2704, 0.2936, 0.1462], ["Zr", 0.5243, 0.3239, 0.2377], ["Zr", 0.8766, 0.2483, 0.8237], ["O", 0.058, 0.9243, 0.8721], ["O", 0.3808, 0.9065, 0.6612], ["O", 0.0649, 0.256, 0.7901], ["Zr", 0.0309, 0.5589, 0.5192], ["N", 0.9915, 0.9495, 0.1362], ["O", 0.2774, 0.5421, 0.8706], ["O", 0.2109, 0.1261, 0.0536], ["O", 0.6642, 0.4062, 0.1446], ["Zr", 0.045, 0.969, 0.5191], ["Zr", 0.6596, 0.7346, 0.8681], ["O", 0.2442, 0.9986, 0.2546], ["Zr", 0.2525, 0.1562, 0.3889], ["O", 0.8494, 0.3815, 0.2871], ["N", 0.1411, 0.2453, 0.2736], ["O", 0.1314, 0.6982, 0.1274], ["Zr", 0.5244, 0.8114, 0.6147], ["Mg", 0.6006, 0.807, 0.3394], ["O", 0.9077, 0.2311, 0.6318], ["Mg", 0.3703, 0.883, 0.8387], ["Zr", 0.7912, 0.2624, 0.1342], ["Zr", 0.8961, 0.5808, 0.9439], ["Zr", 0.0535, 0.1352, 0.1416], ["O", 0.2332, 0.7624, 0.8032], ["Zr", 0.0929, 0.2701, 0.609], ["N", 0.7109, 0.7955, 0.6872], ["O", 0.9367, 0.6246, 0.6666], ["Zr", 0.0422, 0.3924, 0.268], ["Zr", 0.6173, 0.0099, 0.1226], ["Zr", 0.0513, 0.7682, 0.7539], ["O", 0.6923, 0.2198, 0.4595], ["Zr", 0.6165, 0.4056, 0.7321], ["O", 0.5538, 0.6121, 0.9723], ["O", 0.1179, 0.5525, 0.3634], ["O", 0.2577, 0.2401, 0.5571], ["O", 0.3798, 0.2279, 0.2813], ["O", 0.4787, 0.085, 0.0244], ["O", 0.6121, 0.6678, 0.2192], ["O", 0.8352, 0.5648, 0.1052], ["O", 0.6257, 0.8489, 0.0127], ["O", 0.7687, 0.3038, 0.9608], ["N", 0.4261, 0.6282, 0.6081], ["O", 0.7318, 0.5493, 0.853], ["O", 0.1383, 0.0714, 0.6806], ["O", 0.1486, 0.4619, 0.6569], ["O", 0.6217, 0.4417, 0.3564], ["Zr", 0.7785, 0.6602, 0.5778], ["O", 0.3126, 0.0519, 0.8405], ["O", 0.0564, 0.6541, 0.8956], ["Zr", 0.3186, 0.07, 0.6434], ["O", 0.267, 0.2847, 0.889], ["O", 0.8934, 0.1467, 0.2717], ["O", 0.2273, 0.9879, 0.4837], ["O", 0.5073, 0.7867, 0.8052], ["O", 0.4642, 0.1768, 0.7269], ["O", 0.3374, 0.8387, 0.0099], ["O", 0.2717, 0.7618, 0.3151], ["O", 0.9538, 0.8739, 0.6446], ["O", 0.4233, 0.1016, 0.4837], ["O", 0.0036, 0.374, 0.4714], ["O", 0.4248, 0.3454, 0.0829], ["Zr", 0.9014, 0.9553, 0.9645], ["Zr", 0.8632, 0.2147, 0.4507], ["O", 0.1789, 0.4494, 0.1575], ["O", 0.8324, 0.0517, 0.8095], ["O", 0.058, 0.146, 0.4653], ["N", 0.8582, 0.0183, 0.4796], ["Zr", 0.4231, 0.2114, 0.9029], ["O", 0.5218, 0.3815, 0.8795], ["Zr", 0.1441, 0.1106, 0.8689], ["Zr", 0.502, 0.7375, 0.0987], ["Zr", 0.8734, 0.9633, 0.2941], ["Mg", 0.1378, 0.4156, 0.8481], ["N", 0.0113, 0.8602, 0.3676], ["O", 0.3968, 0.5002, 0.3438], ["O", 0.7786, 0.0642, 0.062], ["O", 0.9878, 0.1331, 0.9607], ["Mg", 0.4115, 0.486, 0.9744], ["O", 0.7091, 0.2648, 0.7238], ["O", 0.9708, 0.2999, 0.1171], ["Zr", 0.5184, 0.5248, 0.4862], ["Zr", 0.2761, 0.6111, 0.6929], ["O", 0.7092, 0.9135, 0.2587]]}, "run_times": ["r²SCAN and HSE06 on the channel's crystal in our DFT code (4 atoms): 11 s on 16 vCPUs (Intel Xeon).", "melt, quench and vibrations of the glass with PET-MAD, 6 runs (106 atoms): 839 to 1,718 s each on 4 vCPUs (AMD EPYC, Intel Xeon).", "r²SCAN relaxation of the glass in our DFT code, 6 runs (106 atoms): 170 to 974 s each on 16 vCPUs (AMD EPYC, Intel Xeon).", "levels of the glass in our DFT code, once with HSE06 and twice with dielectric-dependent PBE0, 6 runs (106 atoms): 231 to 317 s each on 16 vCPUs (AMD EPYC).", "melt and quench of the insulator on the channel with PET-MAD, 10 runs (285 atoms): 745 to 1,762 s each on 16 vCPUs (AMD EPYC, Intel Xeon).", "r²SCAN relaxation of the stack in our DFT code, 10 runs (375 atoms): 302 to 993 s each on 16 vCPUs (AMD EPYC, Intel Xeon)."]}